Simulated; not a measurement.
{"formula": "Rh2TaSn", "space_group": "I4/mmm", "property": "magnetic ground state among collinear orders", "method": {"name": "r²SCAN", "program": "dft", "known_error": "On metals with no moment on V to Ni or in an f shell in our tests, it told rightly whether a magnet has a net moment or is an antiferromagnet in 4 of 7, gave moments to 7 of 18 that have no magnetic order, and made weak magnets' moments several times too large. Its competing phases and elements may have used any of our builds. Put on one zero, their energies agreed within 0.13 meV per atom in nine of ten, but about one magnetic run in fifty ended in another state."}, "notes": ["The moments are spins alone, and a site's is that within a sphere whose radius is about 0.4 of its atom's shortest bond.", "The values with spin–orbit coupling rest on a further run, with no atom moved and the spins started along c. All the others leave it out."], "caution": "Some of these results are doubtful; see the notes after them.", "structure": {"cell": {"a": 4.117, "c": 7.584}, "sites": [["Rh", "4d", 0, 0.5, 0.25], ["Ta", "2a", 0, 0, 0], ["Sn", "2b", 0, 0, 0.5]], "relaxed_in": "r²SCAN", "starting_structure": "a calculated one from the Alexandria database"}, "values": {"magnetic_order": "ferromagnetic", "kind_of_order_is_decided_in_this_method": false, "net_moment_μB_per_formula_unit": 0.46, "magnetisation_T": 0.083, "site_moments_μB": {"Rh": 0.16, "Ta": 0.1}, "spin_polarisation_at_fermi_level_percent": -22, "with_spin_orbit": {"sizes_of_spin_moments_μB": {"Rh": 0.15}, "net_spin_moment_μB_per_formula_unit": 0.43}, "without_it_on_the_same_k_points": {"sizes_of_spin_moments_μB": {"Rh": 0.15}, "net_spin_moment_μB_per_formula_unit": 0.44}, "list_of_orders": [{"order": "parallel spins", "energy_meV_per_magnetic_atom": 0}, {"order": "no moments", "energy_meV_per_magnetic_atom": 1.0}]}, "ground_state": {"method": "r²SCAN", "program": "dft", "energy_above_hull_meV_per_atom": 80}, "notes_on_the_results": {"notes": ["By their coarse meshes of k-points, the list's energies can be several meV off.", "The polarisation is averaged over about 0.1 eV, and is negative since it favours the minority spin.", "The magnetic order is undecided, since the lowest states are too close to rank with confidence. One of them has no moments, and the values are for another. DFT often gives a metal weak moments that the real one lacks, so this one's may not be real.", "This is the lowest state found from nine collinear starts. The list's distances and energies, per Rh or Ta atom, are from rougher runs with fewer k-points, on the structure relaxed from parallel spins. With the two compared states relaxed and with the full k-points, the best other state lies 1.5 meV per Rh or Ta atom higher."]}}